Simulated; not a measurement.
{"formula": "Sr5Zn4Ga", "space_group": "P4/mmm", "property": "relaxed structure and formation energy", "method": {"name": "r²SCAN", "program": "dft", "known_error": "On alloys and other crystals with few anions or none in our tests, it missed measured formation enthalpies by 0.05 eV per atom and volumes by 1.5% on average. Its competing phases and elements may have used any of our builds. Put on one zero, their energies agreed within 0.13 meV per atom in nine of ten, but about one magnetic run in fifty ended in another state."}, "notes": ["A learned potential took the relaxation's first steps, and DFT finished it. No distortion of lower symmetry was looked for, except any that an order of spins or orbitals brings, so the crystal may be unstable against one.", "The hull is built from a list of measured and predicted phases of these elements, in the same method. Most of those were relaxed by a learned potential and then loosely by DFT, which in a few left the potential's cell as it was.", "The states at the Fermi level are averaged over about 0.1 eV.", "A label such as Sr1 counts that element's sites, in the structure's order.", "The formation energy is relative to fcc Sr (ferromagnetic in r²SCAN, unlike the real metal; the moments lower that metal by about 8 meV per Sr atom), hcp Zn and α-Ga.", "Our list of phases has no other structure of this formula, so none was compared."], "values": {"formation_energy_eV_per_atom": -0.209, "energy_above_hull_meV_per_atom": 54, "cohesive_energy_eV_per_atom": 1.98, "band_gap_eV": 0.0, "states_at_fermi_level_per_eV_per_atom": 0.63, "unenhanced_sommerfeld_coefficient_mJ_per_K2_per_mol_of_atoms": 1.5, "density_g_per_cm3": 4.36, "volume_Å3_per_atom": 29.28, "magnetic_order": "none", "dimensions_of_bonding": 3, "is_polar": false, "nearest_neighbours_Å": {"Sr–Zn": 3.35, "Sr–Ga": 3.36}, "neighbours": {"Sr1": "8 Zn at 3.35 Å and 6 Sr (4 at 3.88 and 2 at 3.91 Å)", "Sr2": "8 Zn (4 at 3.36 and 4 at 3.38 Å) and 6 Sr (4 at 3.88, 1 at 3.90 and 1 at 3.91 Å)", "Sr3": "4 Ga at 3.36 Å, 4 Zn at 3.36 Å and 6 Sr (5 at 3.88 and 1 at 3.90 Å)", "Zn1": "8 Sr (4 at 3.35 and 4 at 3.38 Å)", "Zn2": "8 Sr at 3.36 Å [cube]", "Ga": "8 Sr at 3.36 Å [cube]"}, "shortest_distances_of_other_pairs_Å": {"Zn–Zn": 3.86, "Ga–Ga": 3.88, "Zn–Ga": 3.89}, "lowest_mixture_of_other_formulas": [{"formula": "SrZn", "space_group": "Pnma", "share_of_atoms": 0.743, "formation_energy_eV_per_atom": -0.201, "structure_is_from": "the Materials Project"}, {"formula": "Sr8Ga7", "space_group": "P2_13", "share_of_atoms": 0.214, "formation_energy_eV_per_atom": -0.481, "structure_is_from": "the Materials Project"}, {"formula": "SrZn2", "space_group": "Imma", "share_of_atoms": 0.043, "formation_energy_eV_per_atom": -0.246, "structure_is_from": "the Materials Project"}], "energy_above_that_mixture_meV_per_atom": 54}, "structure": {"cell": {"a": 3.875, "c": 19.497}, "sites": [["Sr", "1a", 0, 0, 0], ["Sr", "2g", 0, 0, 0.2005], ["Sr", "2g", 0, 0, 0.4005], ["Zn", "2h", 0.5, 0.5, 0.099], ["Zn", "2h", 0.5, 0.5, 0.3005], ["Ga", "1d", 0.5, 0.5, 0.5]], "relaxed_in": "r²SCAN", "before_relaxation": {"source": "a calculated one from the Alexandria database", "space_group": "P4/mmm", "cell": {"a": 3.906, "c": 19.527}, "sites": [["Sr", "1a", 0, 0, 0], ["Sr", "2g", 0, 0, 0.201], ["Sr", "2g", 0, 0, 0.4018], ["Zn", "2h", 0.5, 0.5, 0.1], ["Zn", "2h", 0.5, 0.5, 0.3015], ["Ga", "1d", 0.5, 0.5, 0.5]]}}, "notes_on_the_results": {"notes": ["The relaxed crystal is itself among the listed phases, one from Alexandria.", "No lower state came from starting with parallel or opposed spins."]}, "run_times": {"relaxation_and_ground_state": ["The learned potential PET-MAD, first guess at the structure, which DFT may not use (10 atoms): 8 s on 4 vCPUs (Intel Xeon).", "r²SCAN single point, 9 runs (10 atoms): from 11 s (128 k-points, light settings) to 27 s (128 k-points, spin-polarised, light settings) on 4 vCPUs (AMD EPYC), summing to 3.2 min.", "r²SCAN single point, 2 runs (20 atoms, 64 k-points, spin-polarised, light settings): 10 to 12 s each on 16 vCPUs (AMD EPYC).", "r²SCAN relaxation (10 atoms, 128 k-points, 4 steps): 9 s on 16 vCPUs (AMD EPYC).", "r²SCAN single point with band energies (10 atoms, 144 k-points, bands at 111 k-points): 8 s on 16 vCPUs (AMD EPYC).", "Together these used 24 vCPU-minutes."]}}